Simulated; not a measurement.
{"formula": "K5LaO4", "space_group": "Immm", "property": "effective masses", "method": {"name": "r²SCAN without spin–orbit coupling or phonons, as the bare bands' conductivity masses, averaged over each edge's carriers at 300 K", "program": "The DFT code and BoltzTraP2 26.3.1", "known_error": "We have no test on bands as narrow as its holes', whose masses depend strongly on the functional, and whose real carriers often hop as small polarons, while in our tests the electrons' masses of 12 semiconductors were 8% off HSE06's."}, "notes": ["A carrier's mass is the harmonic mean over directions.", "The distance to the next band is the least at one k-point, among the states within 0.1 eV of the edge.", "Coordinates of k are in the reciprocal axes of the conventional cell.", "The remaining notes are on the crystal's structure and ground state.", "The gap in r²SCAN is typically 20 to 30% too narrow, by our tests."], "caution": "Some of these results are doubtful; see the notes after them.", "structure": {"cell": {"a": 3.87, "b": 7.171, "c": 15.177}, "sites": [["K", "2a", 0, 0, 0], ["K", "8l", 0, 0.237, 0.3308], ["La", "2d", 0.5, 0, 0.5], ["O", "4h", 0, 0.2239, 0.5], ["O", "4j", 0.5, 0, 0.3336]], "relaxed_in": "r²SCAN", "starting_structure": "a calculated one from the Alexandria database"}, "values": {"electron_mass_mₑ": 0.54, "electron_masses_by_direction_mₑ": {"along c": 0.51, "along b": 0.55, "along a": 0.56}, "electron_density_of_states_mass_mₑ": 0.52, "effective_density_of_conduction_states_at_300_K_per_cm3": 9.5e+18, "conduction_bottom_at": "Γ", "distance_to_the_next_conduction_band_eV": 1.13, "hole_mass_mₑ": 13, "hole_masses_by_direction_mₑ": {"along c": 8.9, "along b": 12, "along a": 22}, "hole_density_of_states_mass_mₑ": 16, "effective_density_of_valence_states_at_300_K_per_cm3": 1.6e+21, "valence_top_at": "near k = (0.33, 0, 1)", "distance_to_the_next_valence_band_eV": 0.0}, "ground_state": {"method": "r²SCAN", "program": "dft", "energy_above_hull_meV_per_atom": 64, "magnetic_order": "none"}, "notes_on_the_results": {"notes": ["A check of the slopes at some points suggests that the interpolation makes the holes about 10% too heavy.", "The remaining notes are on the crystal's structure and ground state.", "The crystal's relaxation moved far from the starting structure.", "The crystal's relaxation began in space group C2/m with 10 atoms in the primitive cell, and ended within 0.03 Å of the higher symmetry of space group Immm."]}, "run_times": {"this_property": ["r²SCAN single point with band energies (10 atoms, 48 k-points, bands at 86 k-points): 20 s on 4 vCPUs (Intel Xeon).", "r²SCAN single point with band energies, 4 runs (10 atoms, 48 k-points): from 5 s (bands at 301 k-points) to 12 s (bands at 320 k-points) on 16 vCPUs, summing to 32 s.", "BoltzTraP2, band interpolation and Boltzmann transport (10 atoms, 8 bands, 467 irreducible k-points): 7 s on 4 vCPUs (AMD EPYC).", "Together these used 10 vCPU-minutes."]}}